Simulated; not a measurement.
{"formula": "VAu6Zn", "space_group": "P4/mmm", "property": "altermagnetism and spin splitting", "method": {"name": "r²SCAN", "program": "dft", "known_error": "Its classing of a given order agreed with a second analysis for all 137 antiferromagnets in our tests, so it is as sure as the calculated order and structure."}, "notes": ["In the calculated order, spins are opposed in all of the V–V pairs at 4.10 Å and in none at 5.79 Å. The real crystal's pattern can be another.", "The values leave out spin–orbit coupling.", "The remaining notes are on the crystal's structure and ground state.", "r²SCAN can give a metal moments that are too large, or that the real one lacks, and can choose the wrong order."], "structure": {"cell": {"a": 4.096, "c": 8.061}, "sites": [["V", "1a", 0, 0, 0], ["Au", "1c", 0.5, 0.5, 0], ["Au", "1d", 0.5, 0.5, 0.5], ["Au", "4i", 0, 0.5, 0.251], ["Zn", "1b", 0, 0, 0.5]], "relaxed_in": "r²SCAN", "starting_structure": "a calculated one from the Alexandria database"}, "values": {"is_altermagnet": false, "largest_spin_moment_within_a_sphere_μB": 2.69}, "ground_state": {"method": "r²SCAN", "program": "dft", "energy_above_hull_meV_per_atom": 75, "magnetic_order": "antiferromagnetic"}, "notes_on_the_results": {"notes": ["It isn't an altermagnet, since a translation takes one spin's atoms to the other's, which makes the two spins' bands the same at every k-point. None of the orders that were searched is one."]}}